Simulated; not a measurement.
{"formula": "AgSb2TeS3", "space_group": "R-3m", "property": "Bader charges", "method": {"name": "r²SCAN+rVV10, with Bader's analysis of the density", "program": "our DFT code", "known_error": "In our tests on over 100 crystals, our DFT code's and VASP's mean charges of an element differed by 0.01 e in the median, and by about 0.3 e at most, in perchlorates, where our DFT code's match a calculation with all the electrons."}, "notes": ["Sites are numbered by element in the order of the structure's list, and are given only where an element's atoms differ by 0.05 e or more.", "A Bader charge is not an oxidation state: in a salt it's usually smaller, and in an alloy it also counts how the atoms share the space.", "Our own script averages the atoms' charges, and gives any maximum of the density on a bond between two like atoms of a non-metal or metalloid to those atoms.", "Electrons between the atoms, as in an electride, count as an atom's unless the density has a maximum there.", "The values leave out spin–orbit coupling."], "structure": {"cell": {"a": 7.933, "c": 19.776}, "sites": [["Ag", "6c", 0, 0, 0.4146], ["Sb", "3a", 0, 0, 0], ["Sb", "9d", 0.5, 0, 0.5], ["Te", "6c", 0, 0, 0.2649], ["S", "18h", 0.155, 0.845, 0.0891]], "relaxed_in": "r²SCAN+rVV10", "starting_structure": "a calculated one from the Alexandria database"}, "values": {"mean_charges_e": {"Ag": 0.42, "Sb": 1.17, "Te": -0.27, "S": -0.83}, "charges_of_unlike_sites_e": {"Sb1": 1.32, "Sb2": 1.13}, "mean_basin_volumes_Å3": {"Ag": 21.2, "Sb": 20.4, "Te": 38.5, "S": 26.3}}, "ground_state": {"method": "r²SCAN+rVV10", "program": "our DFT code", "energy_above_hull_meV_per_atom": 86, "magnetic_order": "none"}, "run_times": {"this_property": ["Our DFT code, r²SCAN+rVV10 single point with Bader charges (14 atoms, 320 k-points): 15 s on 16 vCPUs (AMD EPYC)."]}}